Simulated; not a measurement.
{"formula": "Na3BeO3", "space_group": "P2_1/c", "property": "refractive index and optical absorption", "method": {"name": "r²SCAN by independent particles, moved to HSE06's gap, without excitons, local fields, phonons or spin–orbit coupling", "program": "dft", "known_error": "We have no test on magnets, and in our tests on 54 other crystals with direct gaps over 1.2 eV, it missed the refractive index measured below the gap by 3% on average."}, "notes": ["The onsets share the error of HSE06's gap. We have no test on such magnets, and in our tests on 44 magnetic insulators of 3d metals HSE06 missed the measured gap by 0.7 eV on average.", "Coordinates of k are in the reciprocal axes of the conventional cell.", "The remaining notes are on the crystal's structure and ground state.", "Where the moments lie on non-metals, the gap in r²SCAN can be far narrower than a hybrid functional's.", "r²SCAN can choose the wrong magnetic order, or give one to a crystal that really has none."], "caution": "Some of these results are doubtful; see the notes after them.", "structure": {"cell": {"a": 6.525, "b": 5.435, "c": 9.026, "beta": 94.93}, "sites": [["Na", "4e", 0.0571, 0.1381, 0.1461], ["Na", "4e", 0.3388, 0.6903, 0.8022], ["Na", "4e", 0.3794, 0.2109, 0.9297], ["Be", "4e", 0.1438, 0.5792, 0.0513], ["O", "4e", 0.0857, 0.0608, 0.3901], ["O", "4e", 0.2597, 0.6556, 0.5378], ["O", "4e", 0.3384, 0.0332, 0.6553]], "relaxed_in": "r²SCAN", "starting_structure": "a calculated one from the Alexandria database"}, "values": {"refractive_index_at_long_wavelengths": 1.78, "electronic_permittivity": 3.16, "refractive_index_at_589_nm": 2.04, "refractive_index_at_589_nm_by_polarisation": {"at 6° from a": 1.68, "nearly perpendicular to the ab plane": 1.93, "along b": 2.44}, "birefringence_at_long_wavelengths": 0.441, "birefringence_at_589_nm": 0.768, "abbe_number": null, "onset_of_direct_absorption_at_1_per_μm_eV": 2.32, "onset_above_band_gap_eV": 0.03, "onset_of_direct_absorption_at_10_per_μm_eV": 2.55, "direct_absorption_at_589_nm_per_μm": 0, "efficiency_of_an_ideal_solar_cell_0.5_μm_thick_by_direct_absorption_percent": 15.8}, "ground_state": {"method": "r²SCAN", "program": "dft", "energy_above_hull_meV_per_atom": 57, "magnetic_order": "ferromagnetic"}, "notes_on_the_results": {"notes": ["Every transition is moved up by 1.29 eV, which makes the least direct gap 2.32 eV, as in HSE06. The band gap in HSE06 is 2.29 eV, and without phonons nothing is absorbed between the two.", "The transition across r²SCAN's least direct gap, at a point near k = (0.21, 0.38, −0.13), is weak: its Kane energy 2|p|²/m is 0.02 eV, as a mean over polarisations. No transition at that point up to 3.0 eV higher has a mean Kane energy of 1 eV.", "Some polarisation reaches 1 per μm at 2.32 eV, and at 2.41 eV all of them do, a spread of 0.10 eV. The first polarisation lies along b and the last nearly perpendicular to the bc plane, 90° apart.", "Up to 9 eV, the mean ε₂, smoothed by 0.1 eV, has 5 peaks, of which the lowest in energy and the most prominent are 3.1 at 2.7 eV, 2.7 at 3.5 eV, 2.7 at 4.1 eV and 1.0 at 5.1 eV.", "The mean index rises by 0.6401 from 656 to 486 nm, for an Abbe number of 1.6, which doesn't count, since the crystal absorbs at or near those wavelengths.", "Sunlight (AM1.5G) offers 9.1 mA/cm² above the band gap of 2.29 eV, of which a film 500 nm thick on a mirror, with no reflection at its front, absorbs 8.6. With only the radiative loss of a perfect absorber with that gap, a film's efficiency would be 15.8%. That is as uncertain as the absorption near the edge.", "The shift exceeds the gap that it corrects, so the strength of the absorption near the edge is uncertain. Where that absorption is strong, the index is uncertain too, even at long wavelengths. In a magnet one shift for all transitions is crude, and those within an ion's own shell, which colour many such crystals, are missing."]}, "run_times": {"this_property": ["HSE06 single point with band energies (28 atoms, 24 k-points, bands at 7 k-points, spin-polarised): 69 s on 16 vCPUs (Intel Xeon).", "r²SCAN single point with independent-particle optics (28 atoms, 128 k-points, 170 bands, k·p interpolation between the k-points, spin-polarised): 65 s on 16 vCPUs (Intel Xeon).", "r²SCAN single point with independent-particle optics (28 atoms, 128 k-points, 1 k-point for the optics, 35 empty bands, spin-polarised): 58 s on 16 vCPUs (Intel Xeon).", "Together these used 51 vCPU-minutes."]}}